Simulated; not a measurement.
{"formula": "Fe3Al2Si3", "space_group": "P-1", "property": "self-trapping of a carrier as a small polaron", "of": {"carrier": "hole"}, "method": {"name": "r²SCAN supercell at one k-point, searched from several distortions in PBEsol, with the carrier's self-interaction avoided by taking its energy from an orbital of the distorted, neutral cell and its forces from a run with a twentieth of it, and corrected for the cell's size", "program": "VASP 6.6.1, with our DFT code for the permittivities, and pydefect 0.10.1 for the correction", "known_error": "In 34 cases in oxides and halides, of which only three were free holes, it agreed with measurement on whether a carrier traps itself."}, "notes": ["The remaining notes are on the crystal's structure and ground state.", "In an intermetallic compound, boride, carbide or silicide of a transition metal, the gap in r²SCAN can be too wide as well as too narrow."], "caution": "Some of these results are doubtful; see the notes after them.", "structure": {"cell": {"a": 4.561, "b": 6.27, "c": 7.392, "alpha": 101.84, "beta": 106.79, "gamma": 100.59}, "sites": [["Fe", "2i", 0.0392, 0.2913, 0.4143], ["Fe", "2i", 0.1345, 0.3181, 0.0569], ["Fe", "2i", 0.3645, 0.028, 0.2328], ["Al", "2i", 0.0505, 0.6443, 0.272], ["Al", "2i", 0.4135, 0.6749, 0.0511], ["Si", "2i", 0.1802, 0.9771, 0.8876], ["Si", "2i", 0.2752, 0.0411, 0.5322], ["Si", "2i", 0.4582, 0.587, 0.6521]], "relaxed_in": "r²SCAN", "starting_structure": "a measured one from the Crystallography Open Database"}, "values": {"trapping_energy_eV": null}, "ground_state": {"method": "r²SCAN", "program": "our DFT code", "energy_above_hull_meV_per_atom": 0, "magnetic_order": "none"}, "notes_on_the_results": {"notes": ["The supercell has 80 atoms, and its images lie 9.9 Å apart. In that cell, at one mean-value k-point, away from Γ, VASP relaxed seven starting distortions with PBEsol. In r²SCAN, at that k-point, the undistorted cell's highest filled orbital is 92% on Fe and 6% on Si, counting only what lies within spheres about the atoms. The hole's level is the energy of the highest filled orbital of the distorted, neutral cell.", "Self-trapping energy: not settled, since from one starting structure its level reached the other band edge, which a semilocal gap puts too near, and the method can't follow it there.", "No starting structure that finished left the hole localised."]}, "run_times": {"this_property": ["Our DFT code, r²SCAN single point (16 atoms, 60 k-points): 6 s on 4 vCPUs (AMD EPYC).", "Our DFT code, r²SCAN DFPT permittivity and Born charges with their ground state (16 atoms, 45 k-points): 81 s on 16 vCPUs (AMD EPYC).", "Our DFT code, r²SCAN DFPT Γ-point phonons with their ground state (16 atoms, 45 k-points): 42 s on 16 vCPUs (Intel Xeon)."]}}